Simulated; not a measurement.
{"formula": "Ca6Si2NH", "space_group": "P2_1/c", "property": "refractive index and optical absorption", "method": {"name": "r²SCAN by independent particles, moved to HSE06's gap, without excitons, local fields, phonons or spin–orbit coupling", "program": "dft", "known_error": "In our tests on 54 crystals with direct gaps over 1.2 eV, it missed the refractive index measured below the gap by 3% on average, while Abbe numbers were about a quarter too high, and absorption near the edge was often only half the measured."}, "notes": ["The onsets share the error of HSE06's gap. In our tests on 150 semiconductors to which it gave 1 to 4 eV, HSE06 missed the measured gap by 0.3 eV on average, and was up to about 1 eV too narrow in ionic ones."], "structure": {"cell": {"a": 6.782, "b": 6.798, "c": 11.743, "beta": 125.23}, "sites": [["Ca", "4e", 0.1819, 0.0085, 0.2406], ["Ca", "4e", 0.2373, 0.7263, 0.0305], ["Ca", "4e", 0.3036, 0.208, 0.0307], ["Si", "4e", 0.2552, 0.0268, 0.7499], ["N", "2a", 0, 0, 0], ["H", "2d", 0.5, 0, 0.5]], "relaxed_in": "r²SCAN", "starting_structure": "a guess, made by putting other elements into another crystal's structure, and relaxing or resizing it with learned potentials"}, "values": {"refractive_index_at_long_wavelengths": 3.22, "electronic_permittivity": 10.4, "refractive_index_at_589_nm": 4.02, "refractive_index_at_589_nm_by_polarisation": {"at 10° from a": 3.96, "along b": 4.01, "at 25° from c": 4.08}, "birefringence_at_long_wavelengths": 0.022, "birefringence_at_589_nm": 0.116, "abbe_number": null, "onset_of_direct_absorption_at_1_per_μm_eV": 1.39, "onset_above_band_gap_eV": 0.04, "onset_of_direct_absorption_at_10_per_μm_eV": 1.67, "direct_absorption_at_589_nm_per_μm": 24, "efficiency_of_an_ideal_solar_cell_0.5_μm_thick_by_direct_absorption_percent": 32.5}, "ground_state": {"method": "r²SCAN", "program": "dft", "energy_above_hull_meV_per_atom": 0, "magnetic_order": "none"}, "notes_on_the_results": {"notes": ["Every transition is moved up by 0.32 eV, which makes the least direct gap 1.36 eV, as in HSE06. That is also its band gap.", "The transition across r²SCAN's least direct gap, at Γ, is allowed: its Kane energy 2|p|²/m is 1.32 eV, as a mean over polarisations. Another strong transition lies only 0.06 eV higher, and isn't counted.", "The polarisations' onsets lie close together: their spread, from where one reaches 1 per μm to where all do, is 0.05 eV.", "Up to 8 eV, the mean ε₂, smoothed by 0.1 eV, has a peak of 16 at 2.9 eV.", "Light of 589 nm lies above the direct gap, so the index there is the real part of a complex one, which we haven't tested and which can change fast with the wavelength. The mean index doesn't rise from 656 nm to 486, where it is 4.08 and 3.67, so it has no Abbe number.", "Sunlight (AM1.5G) offers 34.4 mA/cm² above the band gap of 1.36 eV, of which a film 500 nm thick on a mirror, with no reflection at its front, absorbs 33.3. With only the radiative loss of a perfect absorber with that gap, a film's efficiency would be 32.5%.", "The remaining notes are on the crystal's structure and ground state.", "At its size, the gap in r²SCAN is typically 20 to 40% too narrow, by our tests, and can be under half the real one."]}, "run_times": {"this_property": ["HSE06 single point with band energies (20 atoms, 36 k-points, bands at 6 k-points): 27 s on 32 vCPUs (Intel Xeon).", "r²SCAN single point with independent-particle optics (20 atoms, 36 k-points, 18-point k-mesh for the optics, 217 bands, k·p interpolation between the k-points): 2.5 min on 4 vCPUs (Intel Xeon).", "r²SCAN single point with independent-particle optics (20 atoms, 36 k-points, 1 k-point for the optics, 89 empty bands): 60 s on 4 vCPUs (Intel Xeon).", "Together these used 28 vCPU-minutes."]}}